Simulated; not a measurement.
{"formula": "B3N3H12", "space_group": "Pbcm", "property": "refractive index and optical absorption", "method": {"name": "r²SCAN+rVV10 by independent particles, moved to HSE06's gap, without excitons, local fields, phonons or spin–orbit coupling", "program": "dft", "known_error": "In our tests on three crystals of molecules or rare-gas atoms the refractive index was 6 to 9% too high, partly because their relaxed cells are denser than the measured ones."}, "notes": ["The onsets rest on HSE06's gap, which is too narrow in such crystals, and leave out excitons, which lower a real edge and so take back much of that error, or reverse it. In our two tests, that gap lay 0.3 and 0.4 eV above the measured edge of absorption.", "The remaining notes are on the crystal's structure and ground state.", "In a crystal of molecules, the gap in r²SCAN+rVV10 was typically 35 to 45% narrower than by G₀W₀ in our tests."], "structure": {"cell": {"a": 4.283, "b": 12, "c": 10.979}, "sites": [["N", "4d", 0.2443, 0.1322, 0.25], ["N", "8e", 0.245, 0.5506, 0.6346], ["H", "4d", 0.007, 0.1407, 0.25], ["H", "4d", 0.243, 0.7898, 0.25], ["H", "4d", 0.3261, 0.2121, 0.25], ["H", "4d", 0.3595, 0.3794, 0.25], ["H", "8e", 0.0076, 0.5548, 0.627], ["H", "8e", 0.2443, 0.1215, 0.0409], ["H", "8e", 0.3259, 0.5899, 0.5585], ["H", "8e", 0.36, 0.576, 0.1268], ["B", "4d", 0.3559, 0.8828, 0.25], ["B", "8e", 0.3556, 0.0745, 0.1293]], "relaxed_in": "r²SCAN+rVV10", "starting_structure": "a measured one from the Crystallography Open Database"}, "values": {"refractive_index_at_long_wavelengths": 1.55, "electronic_permittivity": 2.42, "refractive_index_at_589_nm": 1.57, "refractive_index_at_589_nm_by_polarisation": {"along a": 1.59, "along b": 1.55, "along c": 1.56}, "birefringence_at_long_wavelengths": 0.034, "birefringence_at_589_nm": 0.036, "abbe_number": 63, "onset_of_direct_absorption_at_1_per_μm_eV": 7.44, "onset_above_band_gap_eV": 0.14, "onset_of_direct_absorption_at_10_per_μm_eV": 7.92, "direct_absorption_at_589_nm_per_μm": 0, "efficiency_of_an_ideal_solar_cell_0.5_μm_thick_by_direct_absorption_percent": 0.0}, "ground_state": {"method": "r²SCAN+rVV10", "program": "dft", "energy_above_hull_meV_per_atom": 53, "magnetic_order": "none"}, "notes_on_the_results": {"notes": ["Every transition is moved up by 1.05 eV, which makes the least direct gap 7.30 eV, as in HSE06. That is also its band gap.", "The transition across r²SCAN+rVV10's least direct gap, at Γ, is weak: its Kane energy 2|p|²/m is 0.15 eV, as a mean over polarisations (0.00 along a, 0.46 along b and 0.00 along c). The first transition at that point whose mean Kane energy is 1 eV or more lies 0.61 eV higher.", "Some polarisation reaches 1 per μm at 7.39 eV, and at 7.75 eV all of them do, a spread of 0.36 eV. By axis, it is first reached at 7.75 eV along a, 7.39 eV along b and 7.42 eV along c.", "Up to 14 eV, the mean ε₂, smoothed by 0.1 eV, has peaks of 3.3 at 10.0 eV, 3.1 at 11.0 eV and 3.2 at 12.1 eV.", "The remaining notes are on the crystal's structure and ground state.", "Its volume ends 6% smaller than in the measured structure from which it began. The calculation leaves out thermal and zero-point expansion."]}, "run_times": {"this_property": ["HSE06 single point with band energies (72 atoms, 12 k-points, bands at 4 k-points): 21 s on 32 vCPUs (AMD EPYC).", "r²SCAN+rVV10 single point with independent-particle optics (72 atoms, 32 k-points, 233 bands, k·p interpolation between the k-points): 53 s on 16 vCPUs (AMD EPYC).", "r²SCAN+rVV10 single point with independent-particle optics (72 atoms, 32 k-points, 1 k-point for the optics, 115 empty bands): 21 s on 16 vCPUs (AMD EPYC).", "Together these used 31 vCPU-minutes."]}}